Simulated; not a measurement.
{"formula": "Y3ONS2", "space_group": "C2/m", "property": "point defect", "of": {"defect": "S on O's site"}, "method": {"name": "r²SCAN supercell at one k-point, searched from several starting structures in PBEsol, relaxed in VASP, given its energies by single points in our DFT code, corrected for its size, and set against HSE06's band edges", "program": "VASP 6.6.1 for the supercells' structures, with our DFT code for their energies, our DFT code for the band edges and the permittivity, and pydefect 0.10.1 for the correction", "known_error": "This sort of defect wasn't checked systematically, but donors' levels deeper than 0.1 eV were 0.4 eV from measured ones on average, and anion vacancies' 0.6 eV; formation energies were 0.5 eV off for Schottky and Frenkel pairs, nearly all in halides, and a like calculation of neutral oxygen vacancies was 0.8 eV off. All those tests but the oxygen vacancies' had VASP's energies for the supercells, and not our DFT code's. The cells weren't relaxed again in our DFT code, which would usually change the energies only slightly. A capture's relaxation and emission peak are more sensitive to that."}, "notes": ["Charges from +2 to −2 were calculated, in a supercell of 56 atoms whose images lie 9.5 Å apart. There, at one mean-value k-point, away from Γ, VASP relaxed 17 defect structures with PBEsol, and then, with r²SCAN, the best at each charge that the defect held. A relaxation stops, often at its first step in the second functional, once it is predicted to gain under 4 meV more in the first or 8 meV in the second, and that gain is counted. One that runs out of steps may have up to 50 meV left. The size correction (after Kumagai and Oba) uses a static permittivity of 12.4 to 14.9 by axis.", "N₂ and O₂ are taken as no richer than at 1000 K and 1 bar, and all else is at 0 K.", "The remaining notes are on the crystal's structure and ground state.", "The gap in r²SCAN is typically 20 to 30% too narrow, by our tests."], "structure": {"cell": {"a": 15.134, "b": 3.825, "c": 9.522, "beta": 99.54}, "sites": [["Y", "4i", 0.0524, 0, 0.2625], ["Y", "4i", 0.1967, 0, 0.672], ["Y", "4i", 0.3895, 0, 0.0555], ["O", "4i", 0.4599, 0, 0.8613], ["N", "4i", 0.0951, 0, 0.8055], ["S", "4i", 0.2152, 0, 0.1519], ["S", "4i", 0.3648, 0, 0.5302]], "relaxed_in": "r²SCAN", "starting_structure": "a calculated one, made by putting other elements into a structure from the Materials Project or the Crystallography Open Database and relaxing it with the learned potential PET-OMat"}, "values": {"host_band_gap_eV": 3.24, "stable_charges": [2, 1, 0], "transition_levels": [{"charges": "+2/+1", "above_valence_band_eV": 0.2, "below_conduction_band_eV": 3.03}, {"charges": "+1/0", "above_valence_band_eV": 0.63, "below_conduction_band_eV": 2.61}], "formation_energy_with_fermi_level_at_valence_band_top_eV": {"+2": null, "+1": 0.91, "0": 1.54}, "formation_energy_with_fermi_level_in_mid_gap_eV": 1.54, "growth_for_these_energies": {"favours_the_defect": "most", "chemical_potentials_from_elements_at_0_K_eV": {"S": -2.0, "O": -4.76}, "in_equilibrium_with": ["the phases into which the crystal would decompose, in its place", "solid Y₂O₂S from the Materials Project", "solid Y₂S₃ (structure by analogy)"]}, "opposite_growth": {"chemical_potentials_from_elements_at_0_K_eV": {"S": -2.18, "O": -4.81}, "in_equilibrium_with": ["the phases into which the crystal would decompose, in its place", "solid Y₄N₂S₃ from the Materials Project", "solid Y₂O₂S from the Materials Project", "solid YN from the Materials Project"], "adds_to_formation_energy_eV": 0.14}, "unpaired_electrons": {"+2": null, "+1": 1, "0": 0}, "capture_of_a_carrier": {"charge_before": 1, "captures": "electron", "zero_phonon_line_eV": 2.61, "relaxation_energy_eV": 0.44, "mean_phonon_energy_meV": 45, "huang_rhys_factor": null, "classical_barrier_to_nonradiative_capture_eV": null, "emission_peak_if_radiative_eV": 2.17, "emission_width_at_300_K_eV": 0.4}}, "ground_state": {"method": "r²SCAN", "program": "our DFT code", "energy_above_hull_meV_per_atom": 7, "magnetic_order": "none"}, "notes_on_the_results": {"notes": ["Aligned by the mean electrostatic potential, HSE06's valence-band top lies 0.49 eV below r²SCAN's, and its conduction-band bottom 0.16 eV above r²SCAN's, whose gap is 2.59 eV with the supercell's settings. Unless it is said below, a deep level stays put while those edges move, so its depth changes by that edge's shift.", "The formation energies and levels are from single points in our DFT code with r²SCAN, at the same k-point, on the structures that VASP relaxed: the perfect cell's and the defect's at charges of +2, +1 and 0, and also as the trapped hole distorts it. The elements' energies are our DFT code's too, as the chemical potentials are. The structures, the spins, the orbitals that decide which states count and the relaxation that follows a capture are VASP's. So are r²SCAN's own gap and band edges above.", "At a charge of 0, it has 4 Y at 2.50 to 2.56 Å and 1 O at 2.88 Å, where O had 4 Y at 2.24 to 2.29 Å and 1 O at 2.72 Å. At a charge of +1, with one unpaired electron and 65% of the atoms' spin on one S and two N, it has 4 Y at 2.52 to 2.66 Å, 1 O at 2.90 Å and 2 N at 3.01 Å, where O had 4 Y at 2.24 to 2.29 Å, 1 O at 2.72 Å and 2 N at 2.91 Å. At a charge of +2, with two unpaired electrons and 73% of the atoms' spin on two N and one S, it has 4 Y at 2.56 to 2.65 Å, 2 N at 2.77 to 2.81 Å and 1 O at 2.88 Å, where O had 4 Y at 2.24 to 2.29 Å, 1 O at 2.72 Å and 2 N at 2.91 Å.", "These energies put the crystal 7 meV per atom above its competing phases of other formulas, which is within the functional's error, so it is taken as level with them, which narrows the chemical potentials' range or fixes them.", "At a charge of +1 the defect can capture an electron from the conduction-band bottom, which frees 2.61 eV. The atoms then move, by 1.7 amu^½ Å in mass-weighted distance, and give 0.44 eV to phonons, so the emission peaks at 2.17 eV. Of that relaxation, 0.19 eV is the correction for the cell's size, mostly for the ions' polarisation beyond it. The motion and its forces are only those within the cell. By the forces that set off that motion, the phonons' mean energy is 45 meV. That makes the band 0.33 eV wide at half its height in the cold, and 0.40 eV at 300 K. The classical barrier to capture and the Huang–Rhys factor are too sensitive to the small forces that were left on the initial structure to be given. Any error in HSE06's gap passes into these energies. Stiff modes rule the phonons' mean energy, so a Huang–Rhys factor made from it would be a lower bound. In our tests in GaN, this method's emission peaks were 0.15 to 0.9 eV too low.", "The spin isn't settled, since with no unpaired electrons the charge of +2 lies only about 0.13 eV higher than with two. That near the valence-band top, and at so high a charge, (+2/+1) may not lie in the gap at all, given the error of the correction for the cell's size.", "The level (+2/+1) lies inside r²SCAN's own valence band, and would leave the gap if it moved with that edge to HSE06's. Each charge's spin was chosen at a k-point that splits degenerate levels, and in PBEsol unless another came close there, so a higher one may be the true one. An electron that might trap itself beside it wasn't sought. Only the nearest neighbours are listed, so longer bonds may be left out. HSE06 often makes so wide a gap too narrow, by a few tenths of an eV or, in the widest, by over 2 eV, so levels may lie further from one edge or both than is given, and one just inside the true gap may be missed. The edges' error also passes into the formation energies of charged states, and of those with a shallow or localised carrier.", "With two or more holes, this defect may have a lower structure than the search found, since the atoms around it can then bond or move in more ways than were tried. So the values that this is likeliest to change aren't given, and the others are for the structures that were found."]}, "run_times": {"this_property": ["Our DFT code, r²SCAN single point (14 atoms, 36 k-points): 8 s on 4 vCPUs (AMD EPYC).", "Our DFT code, HSE06 single point with band energies (14 atoms, 36 k-points, bands at 3 k-points): 80 s on 16 vCPUs (AMD EPYC).", "Our DFT code, r²SCAN single point with band energies (14 atoms, 81 k-points, bands at 4 k-points): 13 s on 4 vCPUs (AMD EPYC).", "Our DFT code, r²SCAN DFPT Γ-point phonons, permittivity and Born charges with their ground state (14 atoms, 60 k-points, further k-points of its own for the field's response): 60 s on 16 vCPUs (AMD EPYC).", "pydefect, finite-size charge corrections, 24 runs: 2 to 4 s each on 4 vCPUs, summing to 69 s.", "Our DFT code, r²SCAN single point, 5 runs (56 atoms, 1 k-point): from 11 s to 68 s (spin-polarised, charged cell) on 4 vCPUs (Intel Xeon), summing to 3.9 min.", "Our DFT code, r²SCAN single point with band energies (14 atoms, 81 k-points, bands at 14 k-points): 26 s on 4 vCPUs (Intel Xeon).", "Its runs, timed or not, include those on the perfect crystal, and any on an element, but not those behind its hull of competing phases."]}}